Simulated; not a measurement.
{"material": "amorphous SiO₂/largely crystalline HfO₂ with an oxide layer of 75% Be and 25% Ge", "family": "dipole layers between amorphous silica and largely crystalline hafnia", "design": {"dopant": "Be", "codopant": "Ge", "share": 25}, "added_cations_1e14_per_cm2": {"Be": 5.44, "Ge": 1.81}, "method": "Learned potentials made this structure. NEP89 quenched the two films, and PET-MAD relaxed them, and then, with every mass set to 25 u, melted the middle of the stack at 5000 K, held it at 3200 K for 4.5 ps, cooled it to 1400 K in 9 ps and then to 100 K, and relaxed it. r²SCAN at 500 eV (PAW, Γ point, dipole correction) then relaxed it for up to 12 steps, towards 0.12 eV/Å. Atoms tagged 0 stayed where the potentials put them, and those tagged 2 moved as one body. The undoped stacks' and crystalline oxides' values were calculated beforehand in the DFT code, with the same PAW files. A threshold shift is the vacuum step of a blank, which is the same stack with a layer of HfO₂, less this stack's.", "check_against_measurements": "This method missed its check: for six elements, differences between mean shifts were 0.32 V off, where 0.25 was allowed and predicting no change gives 0.44. That supports a large change's direction, and not its size. The other quantities are unchecked. No measured shift was compared for Be. No measured shift was compared for Ge.", "limits": "There is no silicon channel, gate metal or fixed charge, and the layer was put at the interface by hand. The potentials have no explicit long-range electrostatics. PET-MAD's energies favour large dipoles more than r²SCAN's do, so it probably exaggerates differences between layers. The slab's free faces can set its gap. The melt's height is fixed by an assumed volume for each oxide, which the added thickness mostly repeats.", "note": "This is one small glass. Its step scatters from glass to glass by 0.6 to 1.2 V, depending on the layer, so only the mean of many is a prediction. A state's shares are as the DFT code divides it among the atoms, and another division would give other shares.", "zero_of_the_shifts": "The blank only adds HfO₂ to HfO₂, which should shift nothing, yet its vacuum step lies 0.26 ± 0.05 V from that of the stack with no layer, for an unknown cause. So the zero of these shifts is unsure by about that much, and those from the blank were mostly more negative than the measured ones.", "threshold_shift_of_all_cells_V": {"mean": 0.095, "standard_error": 0.079, "cells": 124, "mean_from_the_stack_with_no_layer": 0.355}, "r2SCAN": {"vacuum_step_hafnia_less_silica_eV": -2.209, "slab_gap_eV": 3.949, "highest_filled_state_shares": {"O": 0.95, "Si": 0.01, "Hf": 0.02, "Ge": 0.0, "Be": 0.01}, "lowest_empty_state_shares": {"O": 0.41, "Si": 0.0, "Hf": 0.59, "Ge": 0.0, "Be": 0.0}, "threshold_shift_V": 0.792, "largest_force_left_eV_per_angstrom": 0.103, "dopants": {"Be": {"effective_coordination_number": 3.2, "oxygen_bond_angstrom": 1.594, "share_of_its_oxygens_on_Si": 0.83, "share_of_its_oxygens_on_Hf": 0.39}, "Ge": {"effective_coordination_number": 3.97, "oxygen_bond_angstrom": 1.758, "share_of_its_oxygens_on_Si": 0.38, "share_of_its_oxygens_on_Hf": 0.62}}, "Si_O_Si_bridges": 38, "oxygens_on_one_Si": 20, "O_O_bonds": 0}, "structure_from_the_learned_potentials": {"cell_angstrom": [10.5, 10.5, 28.0], "elements": "O O O O O O Si O O O O O Si Si O O Si O O Si O O Si Si O O O Si O Si Si O O O O O Si O O O Si O O Si Si Si O Si Si Si Si Si O O Si Si O O O O O Si O O Si O O O O O O O Hf O Hf Hf O Hf Hf Hf O Hf O O O O O O O Hf Hf O Hf Hf O O O O Hf O O O Hf O O O O Hf O O O O O Hf O O O Hf Hf Hf O Hf O O O Hf Hf O O O O O O O O O O Hf Hf O O O Hf O O O O Ge O Be O O Ge O Be Be Be O O Be Be O", "tags": "110111010000111101000011111101010110011010100010111110011111100110000001211121212222122121212111212211212112111221112111122221221122122221211122111111111111111111", "positions_angstrom": [[9.887, 4.456, 12.457], [3.849, 9.374, 13.014], [5.738, 10.232, 6.267], [2.052, 8.904, 11.34], [2.081, 4.301, 11.89], [6.29, 9.564, 13.056], [6.43, 6.566, 7.495], [0.776, 6.581, 11.771], [1.25, 0.537, 7.38], [0.655, 1.933, 5.26], [3.642, 8.702, 6.705], [6.142, 5.999, 9.017], [6.41, 4.043, 15.475], [4.974, 6.564, 10.003], [10.054, 1.362, 9.083], [7.97, 7.991, 12.128], [0.728, 7.141, 7.896], [2.305, 1.948, 9.352], [9.621, 7.134, 5.35], [8.644, 1.46, 8.234], [10.139, 5.967, 7.654], [3.02, 0.403, 5.587], [3.656, 4.707, 12.018], [10.137, 0.822, 16.118], [6.873, 3.489, 11.288], [10.312, 10.086, 17.142], [10.044, 8.875, 11.049], [0.86, 5.173, 12.538], [0.461, 9.756, 5.154], [6.433, 7.913, 12.534], [0.999, 1.764, 8.417], [4.217, 5.269, 10.61], [2.16, 6.698, 7.244], [1.042, 7.436, 9.419], [8.67, 0.396, 15.486], [4.944, 6.432, 6.781], [1.363, 0.512, 5.764], [7.627, 2.409, 9.056], [8.415, 7.778, 15.398], [7.773, 0.113, 8.008], [3.796, 1.255, 9.478], [8.379, 9.39, 5.838], [7.07, 4.046, 13.866], [7.14, 9.61, 6.895], [4.124, 10.233, 6.644], [3.674, 7.267, 7.416], [4.81, 9.248, 15.266], [10.28, 2.947, 6.244], [0.855, 7.935, 10.913], [9.272, 8.917, 12.464], [2.87, 10.118, 11.965], [6.579, 2.264, 10.288], [1.198, 5.468, 14.112], [0.056, 8.493, 7.301], [9.87, 8.713, 5.848], [4.95, 10.148, 13.919], [2.163, 0.746, 12.894], [0.387, 0.805, 14.666], [5.029, 2.276, 9.689], [10.154, 8.293, 13.61], [6.777, 0.88, 11.093], [9.252, 5.818, 6.297], [8.962, 2.128, 6.782], [5.541, 7.501, 11.244], [8.864, 4.092, 13.693], [9.746, 4.379, 5.654], [3.961, 7.389, 9.011], [6.796, 8.162, 7.558], [7.65, 5.815, 6.703], [4.055, 0.388, 8.138], [0.745, 3.134, 7.56], [3.708, 0.301, 10.78], [5.068, 6.73, 21.315], [9.221, 4.241, 18.112], [6.454, 9.149, 18.998], [0.056, 7.03, 15.112], [5.067, 2.846, 22.789], [6.809, 5.94, 18.246], [3.317, 4.142, 22.419], [0.082, 8.816, 18.819], [1.568, 2.846, 22.791], [6.819, 9.393, 22.416], [10.318, 0.363, 21.03], [6.818, 2.892, 20.834], [6.855, 5.504, 16.144], [5.07, 8.098, 22.786], [5.067, 0.038, 22.841], [3.05, 8.712, 17.126], [3.316, 2.891, 20.834], [3.447, 3.957, 18.779], [3.318, 9.392, 22.416], [8.607, 9.26, 18.868], [6.815, 4.142, 22.419], [2.727, 4.788, 15.687], [4.529, 9.57, 18.914], [4.835, 1.227, 14.066], [3.318, 0.364, 21.027], [8.747, 10.461, 12.8], [8.566, 6.728, 21.317], [10.321, 8.142, 20.83], [8.553, 1.807, 19.182], [10.476, 2.192, 16.804], [10.318, 9.39, 22.418], [1.876, 9.586, 19.055], [3.319, 5.615, 21.03], [1.016, 5.555, 16.511], [4.762, 1.736, 18.96], [1.567, 6.728, 21.314], [1.297, 4.285, 18.99], [1.762, 8.123, 14.914], [6.836, 0.199, 17.705], [8.568, 8.097, 22.788], [8.567, 0.039, 22.846], [10.391, 2.724, 18.701], [2.66, 2.955, 14.449], [3.402, 5.776, 17.965], [10.319, 2.89, 20.837], [8.321, 9.235, 16.747], [0.01, 5.708, 18.255], [3.09, 0.418, 18.139], [8.966, 5.482, 14.602], [5.069, 1.479, 21.316], [3.319, 8.141, 20.832], [1.567, 5.288, 22.842], [5.067, 5.288, 22.843], [6.704, 2.215, 18.312], [1.568, 1.478, 21.318], [8.569, 2.847, 22.791], [2.663, 0.659, 16.142], [5.749, 4.225, 18.558], [8.564, 5.288, 22.845], [6.816, 5.614, 21.029], [1.369, 7.054, 19.227], [6.821, 8.143, 20.831], [1.567, 8.096, 22.785], [6.82, 0.366, 21.028], [1.569, 0.037, 22.844], [3.332, 7.697, 18.747], [10.317, 4.142, 22.42], [9.08, 2.556, 13.985], [5.29, 7.006, 19.238], [8.528, 6.456, 19.184], [8.57, 1.479, 21.32], [10.315, 5.614, 21.031], [6.238, 6.903, 13.811], [3.816, 5.855, 13.111], [4.595, 3.466, 12.59], [3.364, 8.222, 15.502], [3.02, 3.338, 17.04], [4.265, 2.778, 14.043], [4.84, 3.995, 15.103], [4.002, 6.557, 15.467], [2.104, 1.286, 14.583], [6.888, 2.848, 16.432], [4.795, 6.32, 14.128], [7.284, 0.123, 12.212], [9.206, 1.025, 13.963], [1.717, 1.639, 19.121], [6.808, 7.941, 17.473], [7.663, 6.472, 15.012], [6.16, 3.662, 12.546], [10.15, 7.581, 17.23]]}, "structure_after_r2SCAN": {"cell_angstrom": [10.5, 10.5, 28.0], "elements": "O O O O O O Si O O O O O Si Si O O Si O O Si O O Si Si O O O Si O Si Si O O O O O Si O O O Si O O Si Si Si O Si Si Si Si Si O O Si Si O O O O O Si O O Si O O O O O O O Hf O Hf Hf O Hf Hf Hf O Hf O O O O O O O Hf Hf O Hf Hf O O O O Hf O O O Hf O O O O Hf O O O O O Hf O O O Hf Hf Hf O Hf O O O Hf Hf O O O O O O O O O O Hf Hf O O O Hf O O O O Ge O Be O O Ge O Be Be Be O O Be Be O", "tags": "110111010000111101000011111101010110011010100010111110011111100110000001211121212222122121212111212211212112111221112111122221221122122221211122111111111111111111", "positions_angstrom": [[9.699, 4.42, 12.368], [3.672, 9.296, 12.956], [5.738, 10.232, 6.267], [1.877, 8.926, 11.265], [1.916, 4.265, 11.79], [6.122, 9.506, 13.034], [6.43, 6.566, 7.495], [0.642, 6.563, 11.781], [1.25, 0.537, 7.38], [0.655, 1.933, 5.26], [3.642, 8.702, 6.705], [6.142, 5.999, 9.017], [6.193, 3.95, 15.425], [4.929, 6.512, 9.984], [10.052, 1.358, 9.079], [7.818, 7.911, 12.144], [0.728, 7.141, 7.896], [2.294, 1.952, 9.353], [9.621, 7.134, 5.35], [8.644, 1.46, 8.234], [10.139, 5.967, 7.654], [3.02, 0.403, 5.587], [3.501, 4.634, 11.954], [9.86, 0.728, 16.069], [6.772, 3.509, 11.272], [10.007, 9.984, 17.082], [9.869, 8.782, 11.007], [0.686, 5.109, 12.46], [0.461, 9.756, 5.154], [6.283, 7.852, 12.54], [0.999, 1.764, 8.417], [4.138, 5.232, 10.588], [2.16, 6.698, 7.244], [1.0, 7.372, 9.43], [8.404, 0.326, 15.408], [4.944, 6.432, 6.781], [1.363, 0.512, 5.764], [7.623, 2.395, 9.075], [8.158, 7.709, 15.338], [7.773, 0.113, 8.008], [3.77, 1.244, 9.476], [8.379, 9.39, 5.838], [6.866, 3.945, 13.832], [7.14, 9.61, 6.895], [4.124, 10.233, 6.644], [3.674, 7.267, 7.416], [4.612, 9.157, 15.21], [10.28, 2.947, 6.244], [0.717, 7.897, 10.893], [9.116, 8.854, 12.432], [2.73, 10.093, 11.912], [6.532, 2.268, 10.273], [0.992, 5.358, 14.052], [0.056, 8.493, 7.301], [9.87, 8.713, 5.848], [4.758, 10.07, 13.873], [1.971, 0.664, 12.866], [0.146, 0.736, 14.63], [4.991, 2.278, 9.667], [9.989, 8.264, 13.6], [6.668, 0.898, 11.111], [9.252, 5.818, 6.297], [8.962, 2.128, 6.782], [5.421, 7.449, 11.241], [8.667, 4.031, 13.597], [9.746, 4.379, 5.654], [3.961, 7.389, 9.011], [6.796, 8.162, 7.558], [7.65, 5.815, 6.703], [4.055, 0.388, 8.138], [0.745, 3.134, 7.56], [3.632, 0.296, 10.784], [4.71, 6.673, 21.288], [8.933, 4.177, 18.034], [6.136, 9.081, 18.949], [-0.169, 6.952, 15.064], [4.709, 2.789, 22.762], [6.485, 5.888, 18.181], [2.96, 4.085, 22.392], [-0.251, 8.722, 18.774], [1.21, 2.789, 22.764], [6.461, 9.336, 22.389], [9.96, 0.306, 21.003], [6.46, 2.835, 20.807], [6.626, 5.418, 16.078], [4.712, 8.041, 22.759], [4.71, -0.019, 22.814], [2.887, 8.658, 17.098], [2.958, 2.834, 20.807], [3.101, 3.877, 18.725], [2.96, 9.335, 22.389], [8.28, 9.19, 18.803], [6.458, 4.085, 22.391], [2.481, 4.695, 15.557], [4.215, 9.541, 18.962], [4.646, 1.146, 14.025], [2.96, 0.307, 21.0], [8.589, 10.396, 12.743], [8.208, 6.671, 21.289], [9.963, 8.086, 20.803], [8.205, 1.754, 19.158], [10.169, 2.092, 16.78], [9.96, 9.333, 22.39], [1.547, 9.495, 18.974], [2.961, 5.558, 21.002], [0.772, 5.468, 16.441], [4.399, 1.712, 18.909], [1.209, 6.671, 21.287], [0.973, 4.199, 18.953], [1.561, 7.997, 14.936], [6.488, 0.145, 17.666], [8.21, 8.04, 22.76], [8.209, -0.018, 22.818], [10.046, 2.648, 18.667], [2.449, 2.864, 14.364], [3.089, 5.721, 17.999], [9.961, 2.833, 20.809], [8.008, 9.161, 16.672], [-0.254, 5.614, 18.158], [2.789, 0.347, 18.123], [8.744, 5.42, 14.512], [4.711, 1.422, 21.289], [2.961, 8.084, 20.805], [1.21, 5.231, 22.814], [4.709, 5.231, 22.816], [6.372, 2.145, 18.259], [1.21, 1.421, 21.291], [8.211, 2.79, 22.764], [2.414, 0.582, 16.101], [5.455, 4.16, 18.473], [8.206, 5.231, 22.818], [6.458, 5.557, 21.002], [1.021, 6.978, 19.202], [6.463, 8.086, 20.804], [1.209, 8.039, 22.758], [6.462, 0.309, 21.001], [1.211, -0.02, 22.817], [3.004, 7.633, 18.731], [9.959, 4.085, 22.393], [8.91, 2.497, 13.88], [4.973, 6.961, 19.204], [8.174, 6.38, 19.147], [8.212, 1.422, 21.292], [9.958, 5.557, 21.004], [6.04, 6.828, 13.795], [3.624, 5.719, 13.122], [4.42, 3.371, 12.517], [3.174, 8.132, 15.484], [2.696, 3.296, 16.969], [4.066, 2.683, 13.977], [4.623, 3.886, 15.054], [3.804, 6.466, 15.454], [1.873, 1.205, 14.547], [6.665, 2.763, 16.392], [4.602, 6.236, 14.118], [7.123, 0.063, 12.195], [9.028, 0.968, 13.884], [1.384, 1.565, 19.092], [6.477, 7.886, 17.406], [7.424, 6.392, 14.95], [5.983, 3.579, 12.501], [9.863, 7.487, 17.178]]}, "run_times": ["melt and quench of 2 cells with the learned potential PET-MAD, 64 runs (162 atoms): 2,275 to 5,627 s each on 4 vCPUs (AMD EPYC, Intel Xeon).", "r²SCAN relaxation, 128 runs (162 atoms): 109 to 960 s each on 16 vCPUs (AMD EPYC, Intel Xeon).", "HSE06 single point, 4 runs (162 atoms): 334 to 816 s each on 16 vCPUs (AMD EPYC, Intel Xeon)."]}